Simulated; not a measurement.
{"formula": "CuAgAu2", "space_group": "P4/mmm", "property": "electron–phonon coupling and superconductivity", "method": {"name": "Harmonic phonons and their coupling to the electrons by linear response in PBEsol, with spin–orbit coupling, and then the isotropic Eliashberg equations, with an assumed μ* of 0.13, the conventional value (arXiv:cond-mat/9604124), which we take at the phonons' root mean square energy", "program": "dft", "known_error": "In our tests on 11 heavy superconductors it gave 0.4 to 3.4 times the measured transition temperatures, and typically 0.8 times."}, "notes": ["The mesh of phonons stands for a supercell 11 Å wide. The electrons' smearing of 0.4 eV, with which the phonons were calculated, can hide a weak charge-density wave. For the sums over the Fermi surface, the phonons and their coupling were interpolated onto a much denser mesh.", "With an eighth of the points on the mesh for the Fermi surface, λ comes out within 1%. The full mesh's density of states is within 3% of the converged one. The phonons' own mesh wasn't refined. At q = (0, 0, 0.5), q = (0.5, 0, 0.5) and q = (0.5, 0.5, 0.5) in the reciprocal axes of the cell that is given, where a distortion would double the primitive cell, the phonons are merely interpolated, so an instability there could be missed.", "A transition temperature of zero means that none was found down to 0.1 K.", "It's in PBEsol since we don't run r²SCAN's linear response with spin–orbit coupling."], "caution": "Some of these results are doubtful; see the notes after them.", "values": {"electron_phonon_coupling_lambda": 0.18, "lambda_by_the_element_that_moves": {"Cu": 0.03, "Ag": 0.04, "Au": 0.11}, "three_lowest_branches_share_of_lambda_percent": 45, "most_strongly_coupled_share_of_the_zone_that_gives_half_of_lambda_percent": 41, "superconducting_temperature_K": 0.0, "superconducting_temperature_at_other_mu_star_K": {"0.10": 0, "0.16": 0}, "superconducting_temperature_anisotropic_K": 0.0, "sommerfeld_coefficient_with_phonon_enhancement_mJ_per_K2_per_mol_of_formula_units": 3.3, "states_of_both_spins_at_fermi_level_per_eV_per_atom": 0.3, "plasma_energy_eV": 7.7, "root_mean_square_fermi_speed_1e6_m_per_s": 1.09, "coupling_weighted_logarithmic_mean_phonon_energy_meV": 10, "coupling_weighted_root_mean_square_phonon_energy_meV": 13, "lambda_times_mean_square_phonon_energy_meV2": 28, "phonon_energy_below_which_half_of_lambda_lies_meV": 10, "highest_phonon_energy_meV": 25}, "structure": {"cell": {"a": 2.892, "c": 7.627}, "sites": [["Cu", "1a", 0, 0, 0], ["Ag", "1b", 0, 0, 0.5], ["Au", "2h", 0.5, 0.5, 0.2261]], "relaxed_in": "r²SCAN", "starting_structure": "a calculated one from the Alexandria database"}, "ground_state": {"method": "r²SCAN", "program": "dft", "energy_above_hull_meV_per_atom": 0, "magnetic_order": "none"}, "notes_on_the_results": {"notes": ["The values aren't for the structure given, but for the one to which it relaxes again in PBEsol without spin–orbit coupling, where its volume is 2.9% smaller and its cell's proportions change by 3%."]}, "run_times": {"this_property": ["PBEsol single point (4 atoms, 128 k-points): 5 s on 4 vCPUs (Intel Xeon).", "PBEsol relaxation, 2 runs (4 atoms): 9 s (588 k-points, 5 steps) and 28 s (3,380 k-points, 6 steps) on 4 vCPUs (Intel Xeon).", "PBEsol+SOC DFPT electron–phonon coupling with its ground state, Boltzmann resistivity and Eliashberg equations (4 atoms, 432 k-points, 16-point q-mesh, 8,192-point fine k- and q-mesh): 42 min on 60 vCPUs (Intel Xeon).", "Together these used 42 vCPU-hours."]}}